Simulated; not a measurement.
{"step": "PtO(acac)* → PtO* + acac*", "abbreviations": {"acac": "acetylacetonate, C5H7O2"}, "face": "Pt(111)", "about": "Part of a network of reactions for the thermal atomic layer deposition of Pt on itself. The slab was cut from the crystal at rev-vdW-DF2's lattice (a = 3.954 Å), and is 6.8 Å thick, with its lowest 50% of atoms held. In rev-vdW-DF2's tests of this slab with Cl, CO and an adatom, a finer k-mesh than the energies' moved an energy of adsorption by up to 0.02 eV (1.5%), a wider cell (where the site was the same) by 0.03 eV (1.7%), and more held layers by 0.04 eV (2.7%), where the percentages are of those energies' mean size.", "method": "Plane-wave PAW DFT in our DFT code. rev-vdW-DF2 made the structures and vibrations, from starts that learned potentials proposed, and r²SCAN+rVV10, optB88-vdW and RPBE are single points on those structures. optB88-vdW is close kin to rev-vdW-DF2, so their agreement shows little, and RPBE has no dispersion, so it binds large fragments too weakly. A star marks what is adsorbed. Each fragment is alone in its cell on a clean face, where a film that grows is crowded and rough. Energies are electronic, with no zero-point energy unless they say so. The slab is Pt76, with its lowest 38 atoms held, in a cell of 1.29 nm² by 25 Å, with a dipole correction. Its k-mesh is 2×2 shifted for structures and 3×3 shifted for energies, which are extrapolated from a Gaussian smearing of 0.2 eV. Each energy had a search for lower electronic states. rev-vdW-DF2's also tested for a magnet, and the other methods have spin only where it found one. Wavenumbers are with the slab held still, so by the reduced mass the stretch of a bond to one of its atoms is too low, by up to about half where that atom is much the lighter. Reactants and products are each at their lowest found, and apart, from runs that aren't among those timed here. Atoms count as bonded within 1.22 times the sum of their covalent radii plus 0.1 Å, and hollows of different stacking aren't told apart.", "search": "The learned potential PET-MAD began 32 scans, and refined the lowest, which it also tried at 24 other places. Another learned potential climbed from 32 copies of the lowest tops. DFT tried 2 of the lowest paths, and a lower one may exist. Moves between sites and conformers are taken to be faster than the step. One calculator jumped between all these structures, which is the likely cause of any warning on its trajectory's energy.", "known_errors": ["Against 15 barriers of small molecules on Ru, Rh, Ir and NiAl, derived from measurements (three are those of functionals that match molecular beams, one of them RPBE), the mean absolute error was 0.41 eV (46% of the mean size) in rev-vdW-DF2, 0.50 (55%) in r²SCAN+rVV10, 0.35 (39%) in optB88-vdW and 0.16 (18%) in RPBE. On average rev-vdW-DF2 put the 7 from the gas 0.56 eV (77%) too low, the 5 splittings on the surface 0.29 eV (31%) too low and the 3 recombinations 0.28 eV (22%) too high. In rev-vdW-DF2, 29 differences between them of over 0.2 eV (0.87 on average) were 58% off, and 86% had the right sign. So rev-vdW-DF2 missed our pass mark (0.2 eV and 25%, with differences under 50% off and 85% right in sign). RPBE met it. Trends between faces are barely tested. No measured case had a halogen, a precursor or a large ligand, or was on Mo or a silicide.", "In all 26 whole reactions that were checked against tabulated enthalpies (of metal halides, carbonyls and RuO₄), all four methods put the way from the gaseous precursor to the film too far uphill, by a mean 1.6 to 1.9 eV a molecule (47% to 57% of the mean size). Their spread doesn't show this error, and how it's shared among the steps is unknown.", "A random 162 steps were searched again on PET-MAD alone, about three times as hard and from another seed. In rev-vdW-DF2 its top was over 0.1 eV lower (about 14% of a typical barrier) in 24, and that much higher in 11. Only 10 of the lower ones were converged saddles that lead to the products, and those were at most 0.5 eV lower.", "As a test of the program alone, VASP made r²SCAN+rVV10 single points on the same structures for 1099 steps of smaller fragments without spin. Its barriers differed from our DFT code's by a mean 0.004 eV (0.6% of their mean size), and by at most 0.03."], "outcome": "The top is a saddle that was converged on DFT's forces, with a negative curvature along its mode. DFT relaxations from its two sides gave the structures before and after it. Those could stop at 0.05 eV/Å, so either may be a shelf and no true minimum.", "top_above_the_reactants_eV": {"rev-vdW-DF2": 1.21, "r²SCAN+rVV10": 1.27, "optB88-vdW": 1.25, "RPBE": 0.97, "range": "0.30 eV, 26% of their mean size (0.06 eV without RPBE)"}, "reaction_energy_eV": {"rev-vdW-DF2": 0.45, "r²SCAN+rVV10": 0.56, "optB88-vdW": 0.57, "RPBE": 0.27, "range": "0.30 eV, 65% of their mean size (0.12 eV without RPBE)", "signs": "agree"}, "rates": {"about": "By transition-state theory, at kT/h over the highest in free energy of the top and the two sides, with no tunnelling, diffusion or count of equivalent paths. Where two fragments meet, a constant is per site, and is to be multiplied by both coverages. The adsorbate's atoms vibrate harmonically on a rigid slab, with imaginary modes and those under 50 cm⁻¹ raised to that, which understates the entropy of what is loosely bound.", "°C": [200, 300, 400], "forward": {"rev-vdW-DF2_zero_point_change_to_the_top_eV": -0.05, "rev-vdW-DF2_prefactor_over_the_top_at_300_°C_per_s": "5.5e+13", "log10_rate_constant_per_s": {"rev-vdW-DF2": [1.3, 3.6, 5.1], "r²SCAN+rVV10": [0.7, 3.0, 4.7], "optB88-vdW": [0.9, 3.2, 4.8], "RPBE": [3.9, 5.7, 7.0], "range": [3.2, 2.7, 2.3], "range_without_RPBE": [0.6, 0.6, 0.4]}}, "backward": {"rev-vdW-DF2_zero_point_change_to_the_top_eV": -0.02, "rev-vdW-DF2_prefactor_over_the_top_at_300_°C_per_s": "4.1e+13", "log10_rate_constant_per_s": {"rev-vdW-DF2": [5.7, 7.1, 8.1], "r²SCAN+rVV10": [6.2, 7.6, 8.5], "optB88-vdW": [6.5, 7.8, 8.7], "RPBE": [6.3, 7.6, 8.6], "range": [0.8, 0.7, 0.6], "range_without_RPBE": [0.8, 0.7, 0.6]}}}, "in_rev-vdW-DF2": {"apart": {"PtO(acac)*": "Pt to 2 Pt; C to 1 Pt; O to 1 Pt", "PtO*": "Pt to 3 Pt", "acac*": "O to 1 Pt (×2); C to 1 Pt (×2)"}, "along_the_path": {"before": {"eV_against_the_top_on_the_structures_mesh": -0.72, "parting_Pt1–O15_Å": 2.02, "bonded": "Pt to 3 Pt; O to 1 Pt; C to 1 Pt; O to 2 Pt"}, "top": {"eV_against_the_top_on_the_structures_mesh": 0.0, "parting_Pt1–O15_Å": 2.09, "bonded": "Pt to 3 Pt; O to 1 Pt; C to 1 Pt"}, "after": {"eV_against_the_top_on_the_structures_mesh": -0.72, "parting_Pt1–O15_Å": 4.65, "bonded": "Pt to 3 Pt; O to 1 Pt (×2); C to 1 Pt"}}, "at_the_top": {"bonds_to_the_slab_Å": {"Pt1–Pt(s)": [2.61, 2.63, 2.67], "O7–Pt(s)": [2.17], "C8–Pt(s)": [2.12]}, "own_bonds_Å": {"C2–C6": 1.5, "C6–O7": 1.24, "C6–C8": 1.5, "C8–C10": 1.46, "C10–C11": 1.5, "Pt1–O15": 2.09, "C10–O15": 1.27, "Pt1–O16": 1.79}, "bader_charge_e": -0.03, "bader_charges_e": {"Pt1": 0.67, "C2": 0.0, "C6": 0.89, "O7": -1.04, "C8": -0.09, "C10": 0.78, "C11": 0.01, "O15": -1.04, "O16": -0.59}, "work_function_eV": {"clean": 5.95, "with_it": 4.89}, "d_band_centre_of_the_bonded_atoms_when_clean_eV": -2.18, "moment_of_the_cell_μB": 0.39, "largest_move_of_a_slab_atom_Å": 0.21, "wavenumbers_cm-1": "212i 47 51 67 79 95 98 116 128 135 148 162 177 200 213 257 407 462 498 556 588 644 738 791 885 920 967 976 1000 1021 1156 1229 1266 1335 1342 1375 1400 1407 1420 1428 1576 2891 2931 2940 2999 3007 3029 3061", "structure_Å": "Pt1 0.00 0.00 2.07; C2 4.07 -2.58 4.26; H3 4.50 -1.57 4.29; H4 3.16 -2.57 4.88; H5 4.81 -3.29 4.65; C6 3.76 -2.90 2.82; O7 4.56 -3.61 2.20; C8 2.54 -2.25 2.24; H9 2.65 -1.15 2.36; C10 1.27 -2.67 2.81; C11 1.06 -4.05 3.34; H12 0.07 -4.42 3.05; H13 1.10 -4.03 4.44; H14 1.83 -4.75 2.96; O15 0.29 -1.86 2.97; O16 -0.49 1.44 3.01; Pt(s) -0.59 -1.48 0.00; Pt(s) -0.89 1.38 0.01; Pt(s) 1.74 0.22 0.05; Pt(s) 4.63 -3.69 0.04; Pt(s) 2.07 -2.58 0.19"}}, "doubts": ["Some of these results are doubtful; see the notes after them."], "notes_on_the_results": {"doubts": ["The top has a moment in r²SCAN+rVV10 that differs from rev-vdW-DF2's by over 2 μB, so that energy may include the slab's own magnetism."]}, "run_times": ["a search for a fragment's poses with the learned potential PET-MAD (92 atoms): 1,039 s on 16 vCPUs (AMD EPYC).", "a search for a step's saddles with the learned potential PET-MAD (92 atoms): 1,661 s on 16 vCPUs (Intel Xeon).", "rev-vdW-DF2 search for a saddle and its ends in our DFT code, with the learned potential PET-MAD choosing the steps, 2 runs (92 atoms): 1,525 to 7,792 s each on 16 vCPUs (Intel Xeon).", "rev-vdW-DF2 relaxation of a slab in our DFT code (76 atoms): 85 s on 16 vCPUs (Intel Xeon).", "rev-vdW-DF2 single point on a slab in our DFT code, with a search for lower electronic states, 3 runs (76 to 92 atoms): 26 to 2,377 s each on 16 vCPUs (AMD EPYC, Intel Xeon).", "r²SCAN+rVV10 single point on a slab in our DFT code, with a search for lower electronic states, 2 runs (76 to 92 atoms): 201 to 1,903 s each on 16 vCPUs (AMD EPYC, Intel Xeon).", "optB88-vdW single point on a slab in our DFT code, with a search for lower electronic states, 2 runs (76 to 92 atoms): 106 to 1,127 s each on 16 vCPUs (AMD EPYC, Intel Xeon).", "RPBE single point on a slab in our DFT code, with a search for lower electronic states, 2 runs (76 to 92 atoms): 88 to 448 s each on 16 vCPUs (AMD EPYC, Intel Xeon).", "searches for saddles and their ends with a learned potential, and not DFT (92 atoms): 13 s on one shared H100.", "rev-vdW-DF2 force constants of an adsorbate by finite differences in our DFT code, 3 runs (92 atoms): 1,841 to 2,935 s each on 16 vCPUs (AMD EPYC, Intel Xeon)."]}